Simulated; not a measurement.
{"formula": "Rh2MnSn", "space_group": "Fm-3m", "property": "magnetic moments under pressure", "method": {"name": "r²SCAN, from cells of slightly less and more volume with the shape and atoms relaxed, at 0 K", "program": "dft", "known_error": "In our tests of r²SCAN on three strongly magnetic metals, the net moment's fall with pressure was within 12% of the measured one in two of them, but three times too small in YFe₂, and in 29 crystals whose d ln m/d ln V was 1 or more, another meta-GGA found no magnetic order in half, and typically differed by a factor of two in the rest."}, "notes": ["The values leave out spin–orbit coupling.", "The remaining notes are on the crystal's structure and ground state.", "r²SCAN can give a metal moments that are too large, or that the real one lacks, and can choose the wrong order."], "structure": {"cell": {"a": 6.253}, "sites": [["Rh", "8c", 0.25, 0.25, 0.25], ["Mn", "4a", 0, 0, 0], ["Sn", "4b", 0.5, 0.5, 0.5]], "relaxed_in": "r²SCAN", "starting_structure": "a measured one from the Crystallography Open Database"}, "values": {"log_moment_slope_with_log_volume": 0.24, "hydrostatic_bulk_modulus_GPa": 186}, "ground_state": {"method": "r²SCAN", "program": "dft", "energy_above_hull_meV_per_atom": 0, "magnetic_order": "ferromagnetic"}, "notes_on_the_results": {"notes": ["With 2% less and more volume (steps of 0.02 in ln V), and the shape and atoms relaxed, in the same magnetic order, the pressure changes by +3.90 and −3.53 GPa, which is a bulk modulus of 186 GPa.", "The integral of the spin density's size, which is 1.34 μB per atom, changes by −0.50% when squeezed and by +0.46% when stretched, so d ln m/d ln V is 0.24. The net moment changes by −0.015 and +0.012 μB per formula unit."]}, "run_times": {"this_property": ["r²SCAN relaxation in a fixed cell, 3 runs (4 atoms, 15×15×15 k-mesh, spin-polarised, 1 step): 13 to 20 s each on 16 vCPUs (AMD EPYC), summing to 46 s."]}}